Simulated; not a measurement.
{"material": "ZrSe₃ on HfS₂", "family": "stacked monolayers of unlike semiconductors", "design": {"first": "HfS2", "second": "ZrSe3"}, "what": "The band offsets of one monolayer on another. The barrier for an electron is the second sheet's conduction edge less the first's, and for a hole the first's valence edge less the second's. Where a sheet's two faces are of different elements, the one named last faces the other sheet. A polar sheet's free structure may be given either way up. No sheet's stability was tested. Structures are Cartesian, in Å.", "method": "Each free sheet is relaxed in r²SCAN+rVV10 within its structure type, after a rough relaxation in PBEsol. Its band edges against the vacuum are HSE06's, with r²SCAN's shift by spin–orbit coupling. A slightly strained common cell, relaxed in r²SCAN+rVV10, adds the dipole that joining makes. It stands for a twisted or incommensurate stack, on which the spacing and binding depend. The sheets' mixing of states and screening of each other are left out, as are excitons, and an alloy is one ordered cell. All is in VASP, without spin polarisation.", "check_against_measurements": {"summary": "No barrier for electrons was scored against a measurement in this family. Five between dichalcogenides of Mo, W or Pt were missed by 0.07 eV on average (Baranowski 2017, Li 2021, Catanzaro 2023, Zhao 2024, Zhang 2025). The one that was found for another sheet, from MoS₂ into BN, is converted from two measurements for holes that disagree (Xing 2020, Huberich 2026), and the calculation is 1.3 eV under their mean. The barrier for holes failed its check, mostly through doubtful measurements that it missed by up to 2.8 eV, as from WSe₂ into SnS₂ (Zribi 2019). It was 0.4 to 0.5 eV too small into BN from three dichalcogenides (Ulstrup 2019, Sushko 2020, Magorrian 2022), and 0.4 too large from MoSe₂ into PbI₂ (Xiao 2020). From WS₂ into GaS it is 0.97 eV, against 0.58 for stoichiometric GaS and 0.92 for a sulphur-poor film (Lu 2021). The least change below is a guess from those misses. No binding energy was checked.", "properties": {"barrier for electrons": {"bar": "unchecked", "least_change_taken_as_resolved": "0.6 eV"}}, "failed": {"barrier for holes": "an error in a change of 1.12 eV, against a bar of 0.35 and 1.07 for predicting no change, mostly through three doubtful measurements among nine"}}, "caution": "Some of these results are doubtful; see the notes after them.", "first": {"name": "HfS2", "formula": "HfS2", "structure_type": "octahedra, like CdI₂", "edges_against_the_facing_vacuum_eV": {"r2SCAN": {"valence": -6.692, "conduction": -5.065}, "HSE06": {"valence": -6.999, "conduction": -4.911}, "HSE06_with_spin_orbit_shift": {"valence": -6.925, "conduction": -4.918}}, "edges_in_this_cell's_zone": ["Γ", "M"], "gap_eV": 2.007, "least_direct_gap_eV": 2.883, "vacuum_rise_from_far_to_facing_side_eV": 0.0, "before_relaxing": {"symbols": ["S", "Hf", "S"], "cell": [[3.6465, 0.0, 0.0], [-1.82325, 3.157962, 0.0], [0.0, 0.0, 16.877623]], "positions": [[-0.0, 2.105308, 7.0], [0.0, 0.0, 8.438812], [1.82325, 1.052654, 9.877623]]}, "relaxed": {"symbols": ["S", "Hf", "S"], "cell": [[3.628752, 0.0, 0.0], [-1.814376, 3.142591, 0.0], [0.0, 0.0, 16.875097]], "positions": [[-0.0, 2.095061, 7.0], [-0.0, 0.0, 8.437548], [1.814376, 1.04753, 9.875097]]}}, "second": {"name": "ZrSe3", "formula": "ZrSe3", "structure_type": "chains of trigonal prisms, like ZrSe₃", "edges_against_the_facing_vacuum_eV": {"r2SCAN": {"valence": -5.631, "conduction": -4.781}, "HSE06": {"valence": -5.872, "conduction": -4.564}, "HSE06_with_spin_orbit_shift": {"valence": -5.779, "conduction": -4.558}}, "edges_in_this_cell's_zone": ["Γ", "0.58 Å⁻¹ from Γ"], "gap_eV": 1.222, "least_direct_gap_eV": 1.316, "vacuum_rise_from_far_to_facing_side_eV": 0.0, "before_relaxing": {"symbols": ["Zr", "Se", "Se", "Se", "Zr", "Se", "Se", "Se"], "cell": [[3.77, 0.0, 0.0], [0.0, 5.41, 0.0], [0.0, 0.0, 20.20238]], "positions": [[2.8275, 0.740069, 8.630233], [0.9425, 1.890623, 7.0], [2.8275, 3.430398, 9.604625], [0.9425, 4.950692, 7.056215], [0.9425, 3.436459, 11.572147], [0.9425, 0.74613, 10.597755], [2.8275, 2.285904, 13.20238], [2.8275, 4.635835, 13.146165]]}, "relaxed": {"symbols": ["Zr", "Se", "Se", "Se", "Zr", "Se", "Se", "Se"], "cell": [[3.763781, 0.0, 0.0], [0.0, 5.453173, 0.0], [0.0, 0.0, 20.240007]], "positions": [[2.822836, 0.739144, 8.64573], [0.940945, 1.901928, 7.0], [2.822836, 3.465939, 9.609542], [0.940945, 5.005818, 7.026639], [0.940945, 3.470714, 11.594277], [0.940945, 0.743919, 10.630465], [2.822836, 2.307929, 13.240007], [2.822836, 4.657212, 13.213368]]}}, "alignment": "type II, with electrons in HfS₂ and holes in ZrSe₃, 0.96 eV apart", "barriers_from_first_into_second_eV": {"electron": 0.264, "hole": -1.049}, "stack": {"principal_strains": [[0.009, -0.0176], [0.0186, -0.0088]], "spacing_A": 3.427, "rigid_binding_meV_per_A2": 14.95, "rise_of_second_sheet_by_the_dipole_eV": -0.096, "before_relaxing": {"symbols": ["S", "Hf", "S", "S", "Hf", "S", "S", "Hf", "S", "S", "Hf", "S", "S", "Hf", "S", "S", "Hf", "S", "S", "Hf", "S", "S", "Hf", "S", "S", "Hf", "S", "S", "Hf", "S", "S", "Hf", "S", "Zr", "Se", "Se", "Se", "Zr", "Se", "Se", "Se", "Zr", "Se", "Se", "Se", "Zr", "Se", "Se", "Se", "Zr", "Se", "Se", "Se", "Zr", "Se", "Se", "Se", "Zr", "Se", "Se", "Se", "Zr", "Se", "Se", "Se", "Zr", "Se", "Se", "Se", "Zr", "Se", "Se", "Se", "Zr", "Se", "Se", "Se", "Zr", "Se", "Se", "Se"], "cell": [[9.449237, 0.0, 0.0], [0.497072, 13.158653, 0.0], [0.0, 0.0, 26.454104]], "positions": [[6.630873, 8.772435, 7.0], [7.278868, 10.766171, 8.437548], [5.259422, 10.367424, 9.875097], [7.354329, 5.183712, 7.0], [8.002325, 7.177447, 8.437548], [5.982878, 6.7787, 9.875097], [8.077786, 1.594988, 7.0], [8.725781, 3.588724, 8.437548], [6.706335, 3.189977, 9.875097], [3.239975, 9.968676, 7.0], [3.88797, 11.962412, 8.437548], [1.868524, 11.563665, 9.875097], [3.963432, 6.379953, 7.0], [4.611427, 8.373688, 8.437548], [2.59198, 7.974942, 9.875097], [4.686888, 2.791229, 7.0], [5.334883, 4.784965, 8.437548], [3.315437, 4.386218, 9.875097], [5.907417, 12.361159, 7.0], [6.058339, 1.196241, 8.437548], [4.038893, 0.797494, 9.875097], [0.572534, 7.576194, 7.0], [1.220529, 9.56993, 8.437548], [8.65032, 9.171183, 9.875097], [1.29599, 3.98747, 7.0], [1.943985, 5.981206, 8.437548], [9.373776, 5.582459, 9.875097], [2.019446, 0.398747, 7.0], [2.667442, 2.392482, 8.437548], [0.647995, 1.993736, 9.875097], [9.298315, 11.164917, 7.0], [0.0, 0.0, 8.437548], [7.926863, 12.759906, 9.875097], [3.308099, 5.69902, 17.808374], [2.481601, 7.730851, 19.454104], [4.965944, 7.892296, 16.844562], [4.368713, 10.227441, 19.427465], [3.435396, 8.992692, 14.859827], [1.777551, 6.799415, 15.823639], [4.261893, 6.96086, 13.214097], [5.690218, 8.850487, 13.240736], [6.623535, 10.085237, 17.808374], [5.797038, 12.117068, 19.454104], [8.28138, 12.278514, 16.844562], [7.187078, 1.455005, 19.427465], [6.25376, 0.220256, 14.859827], [5.092988, 11.185633, 15.823639], [7.57733, 11.347077, 13.214097], [9.005654, 13.236705, 13.240736], [3.556635, 12.278346, 17.808374], [2.233065, 1.151524, 19.454104], [4.717408, 1.31297, 16.844562], [4.120177, 3.648114, 19.427465], [3.18686, 2.413365, 14.859827], [1.529015, 0.220088, 15.823639], [4.013357, 0.381533, 13.214097], [5.441681, 2.271161, 13.240736], [6.374999, 3.505911, 17.808374], [5.548501, 5.537742, 19.454104], [8.032844, 5.699187, 16.844562], [7.435614, 8.034332, 19.427465], [6.502297, 6.799583, 14.859827], [4.844452, 4.606306, 15.823639], [7.328794, 4.767751, 13.214097], [8.757118, 6.657379, 13.240736], [9.690436, 7.892128, 17.808374], [8.863938, 9.923959, 19.454104], [1.899043, 10.085405, 16.844562], [1.301813, 12.420549, 19.427465], [9.817733, 11.1858, 14.859827], [8.159888, 8.992524, 15.823639], [1.194993, 9.153969, 13.214097], [2.623317, 11.043596, 13.240736], [9.441899, 1.312802, 17.808374], [8.615402, 3.344633, 19.454104], [1.650507, 3.506078, 16.844562], [1.053277, 5.841223, 19.427465], [9.569197, 4.606474, 14.859827], [7.911352, 2.413197, 15.823639], [0.946457, 2.574642, 13.214097], [2.374781, 4.46427, 13.240736]]}, "relaxed": {"symbols": ["S", "Hf", "S", "S", "Hf", "S", "S", "Hf", "S", "S", "Hf", "S", "S", "Hf", "S", "S", "Hf", "S", "S", "Hf", "S", "S", "Hf", "S", "S", "Hf", "S", "S", "Hf", "S", "S", "Hf", "S", "Zr", "Se", "Se", "Se", "Zr", "Se", "Se", "Se", "Zr", "Se", "Se", "Se", "Zr", "Se", "Se", "Se", "Zr", "Se", "Se", "Se", "Zr", "Se", "Se", "Se", "Zr", "Se", "Se", "Se", "Zr", "Se", "Se", "Se", "Zr", "Se", "Se", "Se", "Zr", "Se", "Se", "Se", "Zr", "Se", "Se", "Se", "Zr", "Se", "Se", "Se"], "cell": [[9.449237, 0.0, 0.0], [0.497072, 13.158653, 0.0], [0.0, 0.0, 26.535522]], "positions": [[6.644088, 8.771178, 7.015028], [7.276066, 10.764287, 8.458042], [5.243763, 10.373753, 9.907935], [7.37056, 5.190161, 7.009487], [8.004034, 7.176341, 8.461075], [5.973513, 6.775478, 9.909301], [8.089625, 1.597235, 7.0], [8.726189, 3.587092, 8.448794], [6.694531, 3.18971, 9.894123], [3.25269, 9.964731, 7.015886], [3.886829, 11.960662, 8.451797], [1.849095, 11.567841, 9.89767], [3.980476, 6.387054, 7.015139], [4.611996, 8.372303, 8.464156], [2.579134, 7.973314, 9.908966], [4.701108, 2.798065, 7.002475], [5.3385, 4.783737, 8.454745], [3.305666, 4.38494, 9.895468], [5.920034, 12.358333, 7.007676], [6.058105, 1.197753, 8.444824], [4.022725, 0.802135, 9.883584], [0.586865, 7.579591, 7.013613], [1.218054, 9.568876, 8.460489], [8.635328, 9.16976, 9.911633], [1.30863, 3.994024, 7.007318], [1.946041, 5.98041, 8.457066], [9.364558, 5.57384, 9.902956], [2.033242, 0.39756, 7.004881], [2.668101, 2.392823, 8.444596], [0.633274, 1.99112, 9.885076], [9.307811, 11.160183, 7.010872], [-0.002155, -0.000483, 8.446298], [7.906962, 12.765562, 9.8902], [3.308706, 5.699419, 17.892342], [2.461886, 7.737459, 19.53488], [4.966759, 7.892284, 16.938651], [4.392296, 10.22425, 19.513481], [3.435886, 8.986922, 14.954786], [1.777768, 6.798303, 15.909636], [4.278403, 6.951625, 13.30566], [5.67018, 8.8443, 13.325876], [6.622719, 10.085586, 17.892984], [5.777415, 12.122564, 19.535522], [8.281099, 12.27784, 16.939339], [7.211979, 1.454242, 19.517069], [6.258227, 0.219864, 14.955715], [5.093449, 11.183669, 15.908608], [7.599152, 11.341093, 13.309751], [8.490552, 0.0797, 13.333709], [3.557726, 12.278561, 17.892228], [2.213273, 1.157946, 19.534783], [4.720051, 1.31312, 16.940972], [4.143826, 3.6452, 19.513616], [3.188624, 2.416681, 14.962851], [1.528931, 0.218185, 15.910682], [4.031171, 0.363801, 13.342757], [5.408598, 2.2678, 13.319065], [6.373294, 3.505701, 17.893323], [5.528892, 5.543502, 19.535436], [8.030323, 5.70038, 16.940681], [7.460507, 8.033813, 19.517218], [6.500627, 6.797255, 14.95327], [4.844271, 4.606091, 15.907569], [7.352871, 4.76559, 13.300986], [8.730098, 6.669377, 13.340693], [9.689868, 7.892505, 17.892756], [8.84486, 9.932116, 19.533635], [1.898493, 10.083994, 16.93838], [1.325846, 12.418326, 19.512136], [9.819751, 11.183406, 14.954666], [8.157912, 8.992137, 15.90895], [1.214441, 9.15234, 13.305131], [2.613381, 11.04084, 13.345948], [9.441091, 1.312769, 17.893054], [8.595986, 3.352735, 19.533406], [1.649046, 3.506772, 16.94214], [1.077174, 5.839395, 19.512245], [9.5657, 4.609788, 14.959849], [7.90864, 2.413349, 15.908907], [0.968869, 2.567678, 13.336335], [2.342857, 4.475257, 13.345601]]}}, "notes_on_the_results": {"warnings": ["One barrier is too near zero for this method to settle the type of alignment."]}, "run_times": ["r²SCAN+rVV10 relaxation of a free sheet in VASP, on 9×9 k-points (3 atoms): 265 s on 16 vCPUs (Intel Xeon).", "r²SCAN and HSE06 bands of a free sheet in VASP, on 18×18 k-points (3 atoms): 206 s on 16 vCPUs (Intel Xeon).", "r²SCAN bands of a free sheet with spin–orbit coupling in VASP, on 36×36 k-points (3 atoms): 525 s on 16 vCPUs (AMD EPYC).", "r²SCAN+rVV10 relaxation of a free sheet in VASP, on 9×6 k-points (8 atoms): 1,345 s on 16 vCPUs (Intel Xeon).", "r²SCAN and HSE06 bands of a free sheet in VASP, on 12×10 k-points (8 atoms): 1,225 s on 60 vCPUs (Intel Xeon).", "r²SCAN bands of a free sheet with spin–orbit coupling in VASP, on 12×10 k-points (8 atoms): 183 s on 60 vCPUs (Intel Xeon).", "r²SCAN+rVV10 search for the stack's spacing in VASP, on 3×2 k-points (81 atoms): 1,193 s on 60 vCPUs (Intel Xeon).", "r²SCAN+rVV10 relaxation of the stack in VASP, on 3×2 k-points (81 atoms): 1,603 s on 60 vCPUs (Intel Xeon).", "r²SCAN+rVV10 energy and dipole of the stack in VASP, on 3×2 k-points (81 atoms): 580 s on 60 vCPUs (Intel Xeon).", "r²SCAN+rVV10 energy and dipole of the stack's lower sheet in VASP, on 3×2 k-points (33 atoms): 471 s on 60 vCPUs (Intel Xeon).", "r²SCAN+rVV10 energy and dipole of the stack's upper sheet in VASP, on 3×2 k-points (48 atoms): 593 s on 60 vCPUs (AMD EPYC)."]}